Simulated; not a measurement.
{"formula": "FeAl(BO3)2", "space_group": "R-3", "property": "magnetic ground state among collinear orders", "method": {"name": "r²SCAN+U (U = 2.5 eV on Fe)", "program": "dft", "known_error": "On oxides and halides with a U in our tests, it told rightly whether a magnet has a net moment or is an antiferromagnet in 158 of 184, missed measured ordered moments by 0.3 μB on average, and gave an order to 10 of 11 that really have none. Its competing phases and elements may have used one too. Put on one zero, their energies agreed within 0.13 meV per atom in nine of ten, but about one magnetic run in fifty ended in another state."}, "notes": ["The moments are spins alone, and a site's is that within a sphere whose radius is about 0.4 of its atom's shortest bond.", "In our tests on oxides, the gap in r²SCAN with a U missed measured ones by 0.5 eV on average, and was about as often too wide as too narrow.", "The nearest spins form triangles, whose three spins can't all be opposed. So a non-collinear order, which this search leaves out, may be lower."], "caution": "Some of these results are doubtful; see the notes after them.", "values": {"magnetic_order": "antiferromagnetic", "kind_of_order_is_decided_in_this_method": true, "net_moment_μB_per_formula_unit": 0.0, "site_moments_μB": {"Fe": [4.09, -4.09], "O": [0.06, -0.06]}, "list_of_orders": [{"order": "the ground state's order (spins opposed in 2/3 of the Fe–Fe pairs at 4.55 Å and 2/3 at 5.40 Å)", "energy_meV_per_magnetic_atom": -1.6}, {"order": "spins opposed in 2/3 of the Fe–Fe pairs at 4.55 Å and 1/3 at 5.40 Å", "energy_meV_per_magnetic_atom": -1.5}, {"order": "spins opposed in none of the Fe–Fe pairs at 4.55 Å and all at 5.40 Å", "energy_meV_per_magnetic_atom": -1.3}, {"order": "parallel spins", "energy_meV_per_magnetic_atom": 0}]}, "structure": {"cell": {"a": 4.551, "c": 14.162}, "sites": [["Fe", "3a", 0, 0, 0], ["Al", "3b", 0, 0, 0.5], ["B", "6c", 0, 0, 0.2462], ["O", "18f", 0.0141, 0.3093, 0.2468]], "relaxed_in": "r²SCAN+U (U = 2.5 eV on Fe)", "starting_structure": "a calculated one from the Alexandria database"}, "ground_state": {"method": "r²SCAN+U", "program": "dft", "energy_above_hull_meV_per_atom": 5}, "notes_on_the_results": {"notes": ["By their coarse meshes of k-points, the list's energies can be several meV off.", "Spins are opposed in 2/3 of the Fe–Fe pairs at 4.55 Å and in 2/3 at 5.40 Å. The spins form alternating (012) layers, 3.4 Å apart.", "This is the lowest state found from five collinear starts. The list's distances and energies, per Fe, are from rougher runs with fewer k-points, on the structure relaxed from parallel spins. With the full k-points, and relaxed only where that promised a gain, this state lies 1.6 meV per Fe below parallel spins. Relaxing this order promised next to no gain, so its structure is the one to which the parallel start relaxed. The list leaves out the state without moments, which lies at +2733."]}}